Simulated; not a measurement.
{"formula": "BaGa2As2O7", "space_group": "R32", "property": "orbital make-up of the electronic states", "method": {"name": "r²SCAN, with Löwdin's projections of the states", "program": "our DFT code", "known_error": "In our tests on 61 crystals, our DFT code and VASP agreed within 0.05 eV on a centre and 1 point on a share nine times in ten, but another choice of orbitals often changes a share by 10 to 60% of itself, and typically moves a centre by 0.1 eV, or by 0.3 for an early metal's d and 0.7 for a metal's p."}, "notes": ["Our DFT code projects the states on free atoms' orbitals, made orthogonal by Löwdin's method, and our own script averages over energy, so counts and shares are approximate.", "A shell's centre is the mean energy of the middle 80% of its filled states, over all its element's atoms, and its marks are the means around their 10% and 90% points. Its count includes its share of the bonds, so a formally empty shell has one too.", "What a shell has below the lowest energy that is counted, as in the 2s bands of N, O and F, is left out, so its count can be short.", "Energies are from the valence-band top, and states are counted down to −12 eV, or −17 for Ba 5p, Ga 4s and As 4s. A shell may have gaps between its marks, so its centre is a mean and needn't be a level. Weight in a distant band can pull a mark far out, and the centre too.", "The shares of the highest filled and the lowest empty state are means over any states that are degenerate with them. Those within 0.3 eV can differ, since a flatter band nearby can outweigh that state.", "The rest of the states lies in shells that aren't named, such as most elements' outer s, or in no orbital, as between the atoms. Most metals' empty p shells aren't projected on, so their neighbours' counts and shares take in part of that weight.", "The empty d shell of Ba is projected on for the shares, and not for the counts.", "The d shell of Ba is wide enough to take in part of the neighbours' states, so its weight in the filled states can be too high.", "These states are calculated without spin–orbit coupling, which would split Ba 5p.", "The remaining notes are on the crystal's structure and ground state.", "The gap in r²SCAN is typically 20 to 30% too narrow, by our tests."], "structure": {"cell": {"a": 5.357, "c": 25.048}, "sites": [["Ba", "3a", 0, 0, 0], ["Ga", "6c", 0, 0, 0.4296], ["As", "6c", 0, 0, 0.2302], ["O", "3b", 0, 0, 0.5], ["O", "18f", 0.019, 0.5953, 0.9336]], "relaxed_in": "r²SCAN", "starting_structure": "a calculated one, made by putting other elements into a structure from the Materials Project or the Crystallography Open Database and relaxing it with the learned potential PET-OMat"}, "values": {"filled_shells": {"Ba 5p": {"electrons_per_atom": 5.9, "centre_eV": -10.91, "lower_mark_eV": -11.0, "upper_mark_eV": -10.2}, "Ga 4s": {"electrons_per_atom": 0.5, "centre_eV": -6.07, "lower_mark_eV": -8.5, "upper_mark_eV": -4.0}, "Ga 4p": {"electrons_per_atom": 0.8, "centre_eV": -3.61, "lower_mark_eV": -6.2, "upper_mark_eV": -1.6}, "As 4s": {"electrons_per_atom": 1.3, "centre_eV": -6.54, "lower_mark_eV": -9.7, "upper_mark_eV": -0.2}, "As 4p": {"electrons_per_atom": 1.7, "centre_eV": -3.41, "lower_mark_eV": -5.4, "upper_mark_eV": -0.2}, "O 2p": {"electrons_per_atom": 5.0, "centre_eV": -2.65, "lower_mark_eV": -6.0, "upper_mark_eV": -0.6}}, "shares_within_0.3_eV_of_the_valence_band_top_percent": {"O 2p": 62, "As 4p": 19, "As 4s": 15, "Ba 5d": 2, "the rest": 3}, "shares_within_0.3_eV_of_the_conduction_band_bottom_percent": {"As 4p": 41, "O 2p": 17, "Ba 5d": 11, "Ga 4s": 8, "Ga 4p": 4, "As 4s": 1, "the rest": 18}, "shares_of_the_highest_filled_state_percent": {"O 2p": 60, "As 4s": 19, "As 4p": 18, "Ga 4p": 1, "the rest": 3}, "shares_of_the_lowest_empty_state_percent": {"As 4p": 43, "O 2p": 16, "Ba 5d": 12, "Ga 4s": 7, "Ga 4p": 5, "the rest": 17}}, "ground_state": {"method": "r²SCAN", "program": "our DFT code", "energy_above_hull_meV_per_atom": 0, "magnetic_order": "none"}, "notes_on_the_results": {"notes": ["The highest energy at which Ba 5p holds most of the states is −10.85 eV, and the next band begins 1.25 eV above that."]}, "run_times": {"this_property": ["Our DFT code, r²SCAN single point with density of states, 2 runs (12 atoms, 6×6×6 k-mesh, 12×12×12 k-mesh for the density of states): 28 to 33 s each on 16 vCPUs (AMD EPYC).", "Of these, the runs added for the analysis of the shells (methods run: r²SCAN) used 7.5 vCPU-minutes.", "Of these, the runs added for the analysis of the band edges (methods run: r²SCAN) used 8.8 vCPU-minutes.", "A calculation may also rest on runs that weren't added for it."]}}